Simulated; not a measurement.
{"film": "amorphous Ga–Zn oxide (Ga:Zn = 2:1)", "defect": "one added H", "method": "Plane-wave PAW DFT in VASP 6.6.1, with the potentials In_d, Ga_d_GW, Zn, O and H, at 450 eV, in a periodic amorphous cell of about 72 metal atoms, made self-consistent at the one k-point (¼, ¼, ¼). Each run begins with a rough one in PBEsol, which in a charged cell gives a BRMIX warning, as it starts from neutral atoms. Every run is a single point at a structure that r²SCAN relaxed in our DFT code, in a cell that a learned potential had quenched. A defect's structure is a minimum from a search about one site. It needn't be the lowest there, nor its charge the stable one. The cell has one defect for about 100 O, and a uniform background cancels any charge. Its O are matched to the perfect film's by the least movement, which also names any vacant site, and a distance from the defect is from the nearest of that site and its H. r²SCAN and LAK are meta-GGAs, and HSE06 is a screened hybrid. A shift is a core electron's binding energy, as XPS sees it, less its element's mean in the perfect cell. An initial-state shift has no hole, and is that of the depth of r²SCAN's 1s level, for the metals too. A shift with the hole comes from the cost in total energy of taking an electron from one atom's O 1s, In 3d, Ga 2p or Zn 2p shell and out of the cell, while the valence electrons relax, without spin, and the atoms and the other core electrons are held. That cost less the 1s level's depth is set against its mean over eight O, or two atoms of that metal, drawn at random from the perfect cell, and the difference is added to the initial-state shift. A defect's cell is aligned with the perfect one on the levels of the half of the atoms that lie furthest from the defect. The atoms described are any hydroxyl's O, the nearest metal to any H on metal and, where electrons are trapped, the nearby metal or pair of metals whose spheres gain most s electrons in r²SCAN. Beside an H, those must also match the metals that hold the electrons in our DFT code. If that leaves no O or no metal, the most changed one is added, which is that within 4 Å whose 1s level the defect moves most, up or down. In, Ga and Zn count as bonded to O within 2.65, 2.35 and 2.5 Å, and to H within 2.45, 2.2 and 2.25, and H to O within 1.3.", "film's_making": "The film is modelled by 8 cubic, periodic and stoichiometric cells of 168 atoms, with no surface and no hydrogen of their own. A learned potential cooled each from a melt, at 10 K/ps from 1,900 to 700 K, at no pressure. r²SCAN relaxed the cells to zero pressure, though a cube keeps a shear stress of about 1 GPa, and aged them: it put a vacancy (neutral, and +2) or a proton at each O, or a hydride beside each metal atom, relaxed, undid that and relaxed again, and kept any form that was over 0.04 eV lower with no O–O or metal–metal bond. A wider search can still find lower ones. A sputtered or ALD film isn't made so, and its structure may differ.", "known_errors": "An initial-state shift can have the wrong sign beside a defect: in our first 450 or so defects, r²SCAN's hole added 0.4 to 1.0 eV at a hydroxyl, and took 0.3 to 1.0 eV from a metal with trapped electrons, 0.2 ± 0.1 from a hydride's metal and 0.1 ± 0.2 from an O beside a vacancy. Beside a charged defect that was alone, with no free carriers, the shifts would be roughly 0.2 eV higher for each positive charge and lower for each negative one, which can be 100% of them, and that isn't added. The few drawn atoms leave the zero of the shifts with a hole unsure by about 0.04 eV, or 8% of a shift of 0.5 eV. In five defects' cells, a cutoff of 600 eV or four k-points moved r²SCAN's shifts by at most 0.01 eV, or 2% of their mean size. Between gases, such shifts were within about 5% of those of PySCF with all electrons, though each metal had only two or three gases. No larger cell was tried, and no second code has repeated a film.", "lab_check": "Against hydroxyls' measured O 1s shifts in eight crystalline hydroxides and oxyhydroxides, r²SCAN's were 14% (0.16 eV) off on average, mostly too small, which passes our bar of 25%. LAK's and HSE06's were 12% off. In amorphous InGaZnO₄, ZnGa₂O₄ and ZnAl₂O₄, seven separations of O 1s from a metal's line, less the same in that metal's own oxide, were 92% (0.23 eV) off in r²SCAN, which misses that bar, though the sources themselves scatter by 0.1 to 0.3 eV. The shifts of metal–metal bonds in GaSe and InSe had the right sign and were 33% too small, but are too few for a test. No shift at a vacancy or a hydride was checked.", "series": "XPS shifts: added H atoms in amorphous Ga–Zn oxide (Ga:Zn = 2:1)", "cell": {"name": "cell 7, site 136", "atoms_with_no_defect": "Ga48 Zn24 O96", "side_Å": 12.9, "film's_density_g/cm³": 5.08}, "charge": "+1", "hydrogen_is": "a hydroxyl", "atoms_within_4_Å_of_the_defect_or_described_below,_by_their_numbers_in_this_cell,_xyz_in_Å": "H 168: 0.00 0.00 0.00; O 124: -0.68 0.45 0.58; O 161: 1.16 -0.66 -0.89; Ga 12: 0.42 0.85 2.08; Zn 56: -1.52 1.51 -1.08; O 136: -0.58 -2.36 0.37; Ga 33: -0.02 -2.06 -1.42; Ga 32: 2.39 -0.76 0.46; Zn 66: -1.70 -1.07 1.64; O 72: 2.15 0.67 1.64; Zn 58: 1.37 0.37 -2.63; O 90: -0.43 2.93 -0.44; O 131: -0.17 -0.66 2.95; O 155: -0.65 1.01 -2.87; O 154: -1.70 -1.54 -2.15; O 98: -3.16 0.57 -0.74; Ga 47: -3.14 -1.25 -1.01; O 76: 2.22 -2.33 1.49; Ga 24: 0.60 -3.36 1.27; O 93: -0.31 2.44 2.76; O 158: 0.62 -1.20 -3.46; O 109: -3.20 -1.95 0.67; O 103: -2.71 0.31 2.73; Ga 4: -1.10 -0.68 -3.72; O 104: 3.95 -0.02 -0.08; Zn 49: -1.05 3.67 1.18", "atoms": [{"line": "O 1s of atom 124", "is": "a hydroxyl's O", "neighbours_(and_how_many_O_each_metal_has)": "Ga at 1.90 Å (4 O), Zn at 2.11 Å (5 O), Zn at 2.14 Å (5 O); H at 1.000 Å", "from_the_defect_Å": 1.0, "in_the_perfect_film": "Ga at 1.80 Å (4 O), Zn at 1.90 Å (4 O), Zn at 1.97 Å (5 O)", "moved_from_there_Å": 0.14, "initial-state_shift_in_r²SCAN_eV": 0.26, "of_which_the_change_from_the_perfect_film_eV": 1.64, "shift_with_the_hole_eV": {"r²SCAN": 0.72, "LAK": 0.8, "HSE06": 0.71}}, {"line": "Ga 2p of atom 12", "is": "the most changed metal within 4 Å", "neighbours": "O at 1.79, 1.84, 1.88 and 1.90 Å; nearest metal Zn at 2.89 Å", "from_the_defect_Å": 2.29, "in_the_perfect_film": "O at 1.80, 1.80, 1.86 and 1.93 Å; nearest metal Zn at 2.79 Å", "moved_from_there_Å": 0.16, "initial-state_shift_in_r²SCAN_eV": 0.18, "of_which_the_change_from_the_perfect_film_eV": 0.68, "shift_with_the_hole_eV": {"r²SCAN": 0.22, "LAK": 0.23, "HSE06": 0.22}}], "other_atoms_within_4_Å": {"columns": "the atom (and its neighbours), its distance from the defect in Å, its initial-state shift in r²SCAN, and the change in that from the perfect film, in eV", "rows": ["O 161 (Ga2Zn) 1.60 0.06 0.31", "Zn 56 (5 O, was 4 O) 2.40 -0.01 0.57", "O 136 (Ga2Zn) 2.46 -0.47 -0.07", "Ga 33 (5 O, was 4 O) 2.50 -0.23 0.09", "Ga 32 (4 O) 2.55 0.11 0.22", "Zn 66 (5 O) 2.59 -0.14 0.53", "O 72 (Ga2Zn) 2.79 0.02 0.23", "Zn 58 (4 O) 2.99 0.07 0.25", "O 90 (GaZn2) 2.99 -0.46 0.13", "O 131 (Ga2Zn) 3.03 -0.27 0.36", "O 155 (Ga2Zn2) 3.11 0.42 0.15", "O 154 (Ga3) 3.14 0.44 -0.04", "O 98 (Ga2Zn) 3.30 -0.04 0.26", "Ga 47 (4 O) 3.53 0.13 0.05", "O 76 (Ga3) 3.55 0.89 0.19", "Ga 24 (4 O) 3.64 0.16 0.03", "O 93 (Ga2Zn2) 3.70 1.24 0.22", "O 158 (Ga2Zn2, was GaZn2) 3.72 -0.64 0.20", "O 109 (Ga2Zn) 3.81 -0.05 0.09", "O 103 (Ga2Zn) 3.85 0.01 0.17", "Ga 4 (4 O) 3.94 0.25 0.17", "O 104 (Ga2Zn) 3.95 -0.27 0.17", "Zn 49 (4 O) 3.99 0.50 0.07"]}, "initial-state_shifts_in_r²SCAN_of_the_cell's_95_O_other_than_a_hydroxyl's": {"mean_change_from_the_perfect_film_of_the_14_within_4_Å_eV": 0.17, "greatest_eV": {"here": 1.24, "at_the_same_sites_in_the_perfect_film": 1.2}, "number_over_+0.8_eV": {"here": 4, "at_the_same_sites_in_the_perfect_film": 4}}, "rough_addition_to_the_shifts_beside_the_defect_if_it_were_alone,_with_no_background_or_free_carriers,_as_a_point_charge_in_the_film's_calculated_static_permittivity_eV": 0.25, "mean_seconds_for_one_hole_on_16_vCPUs,_with_the_last_two_starting_from_r²SCAN's_orbitals": {"the start in PBEsol": 248, "r²SCAN": 308, "LAK": 314, "HSE06": 2695}, "run_times": ["r²SCAN ground state, with core levels and field gradients, in VASP, 2 runs (168 to 169 atoms): 454 to 568 s each on 16 vCPUs (AMD EPYC).", "single points with a core hole in r²SCAN, then LAK, then HSE06, in VASP, 2 runs (169 atoms): 3,226 to 3,911 s each on 16 vCPUs (AMD EPYC).", "LAK ground state, with core levels and field gradients, in VASP (169 atoms): 472 s on 16 vCPUs (AMD EPYC).", "HSE06 ground state, with core levels and field gradients, in VASP (169 atoms): 2,612 s on 16 vCPUs (AMD EPYC)."]}